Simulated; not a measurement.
{"formula": "CsH2PO4", "space_group": "P2_1/m", "property": "sound speeds, the Debye temperature, and rough estimates of the thermal conductivity", "method": {"name": "Christoffel's equation for sound, starting from the crystal as relaxed in r²SCAN+rVV10", "program": "dft", "run_in": "r²SCAN+rVV10", "by_quantity": ["Debye temperature, longitudinal speed of sound, transverse speed of sound: r²SCAN+rVV10, from the elastic constants"], "in_general": "The elastic constants, from strained cells in the ground state's own method, give the speeds and the Debye temperature. Cahill's model gives the conductivity of a glass, and Slack's formula a rough one for the crystal, with no scattering calculated and the anharmonicity guessed from Poisson's ratio. In our test on 51 measured crystals, with r²SCAN's elastic constants, Slack's was typically off by a factor of 2.6, either way. The ground state's own program gives the stresses. Our own scripts fit the elastic constants to them, and apply the published formulas.", "caveats": ["In the real crystal, the H of each of the shortest hydrogen bonds lies in one of two places at random. Here it lies midway between them."]}, "caution": "Some of these results are doubtful; see the notes after them.", "structure": {"cell": {"a": 4.884, "b": 6.207, "c": 7.721, "beta": 107.4}, "sites": [["Cs", "2e", 0.4842, 0.25, 0.737], ["H", "2a", 0, 0, 0], ["H", "2e", 0.6715, 0.25, 0.3592], ["P", "2e", 0.0236, 0.25, 0.2371], ["O", "2e", 0.3438, 0.25, 0.3204], ["O", "2e", 0.887, 0.25, 0.3985], ["O", "4f", 0.0895, 0.546, 0.8764]], "relaxed_in": "r²SCAN+rVV10", "starting_structure": "a calculated one from the Materials Project"}, "values": {"longitudinal_sound_speed_of_a_polycrystal_in_km/s": 3.54, "shear_sound_speed_of_a_polycrystal_in_km/s": 1.86, "Debye_mean_of_the_sound_speeds_in_km/s": 2.0, "highest_sound_speed_in_any_direction_in_km/s": 5.08, "lowest_sound_speed_in_any_direction_in_km/s": 1.24, "acoustic_impedance_of_a_polycrystal_in_MRayl": 12.1, "Debye_temperature_from_the_elastic_constants_in_K": 247, "least_lattice_thermal_conductivity_at_300_K_by_Cahill's_model_in_W/(m_K)": 0.66, "lattice_thermal_conductivity_at_300_K_by_Slack's_formula_in_W/(m_K)": 0.5}, "notes_on_the_results": {"notes": ["Sound, from the elastic constants by the DFT code's r²SCAN+rVV10: in a polycrystal 3.54 km/s lengthwise and 1.86 in shear, from a bulk modulus of 27.0 GPa, a shear modulus of 11.9 GPa and a density of 3.42 g/cm³. Its acoustic impedance is 12.1 MRayl.", "The three waves' speeds in km/s are 5.07, 1.85 and 1.29 along a; 3.45, 1.96 and 1.58 along b; 3.30, 1.83 and 1.76 along c. Over all directions they range from 1.24 to 5.08.", "Debye temperature: 247 K, from a mean speed of 2.00 km/s, which is over the single crystal's directions and weights the slowest waves most.", "Cahill's model gives 0.66 W/(m K) at 300 K for the conductivity that its lattice would have as a glass, which is roughly the least that it could have.", "Slack's formula gives 0.51 W/(m K) at 300 K, for 16 atoms in the primitive cell and a Grüneisen parameter of 1.82, which is only guessed from Poisson's ratio, 0.31. No scattering of phonons was calculated. That is under the value for a glass, so one of the two estimates has failed here."]}, "run_times": {"this_calculation": ["r²SCAN+rVV10 relaxation in a fixed cell for the elastic constants, 9 runs (16 atoms, 90 k-points): from 8 s to 41 s (both of those: 6 steps) on 16 vCPUs, summing to 2.5 min."]}}